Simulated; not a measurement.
{"series": "H that takes the H off one passivated site (at H113, a dangling bond on Si, backed by two Si and one O) in a stack of HfO₂ on Si(001), by that H", "what_changes": "that H", "about": "These values are gathered from the members' own records, and the series may have further members that aren't given here. A pair of members is compared in the methods that have both. The methods disagree on it if two put it in opposite orders, each by more than any stated margin, and it's otherwise too close to tell if one is within that margin. Signs are counted likewise. A percentage is null where the mean size is within the margin. Agreement between methods doesn't show that they're right.", "quantities": [{"quantity": "the barrier from the start, in eV", "methods_and_checks": ["Plane-wave PAW DFT, with waves that fade out about a cutoff of 510 eV and end at 561, the one k-point (¼, ¼, ¼) and 0.01 eV of Gaussian smearing. A learned potential proposed each route, and r²SCAN and HSE06 each relaxed its ends and its elastic band, unless a member's note says otherwise. The other hybrids are single points on HSE06's path, and the other functionals on r²SCAN's. Each member has its own lowest route, so the partner atoms can differ, as well as what the series changes. A route has a start and an end. Each is this route's own local minimum, with the reactants or the products side by side, and their lowest form can lie well under it. A site alone was relaxed once from the clean stack's structure, with no search for lower forms. Against 10 measured activation energies of H₂'s reaction with dangling bonds and of the H's loss, with zero-point terms, HSE06 was 0.35 eV off on average (16% of their size). That missed our marks, but beat predicting no change between like cases. The others' mean misses were: HISS 0.36 eV (17%), r²SCAN 0.39 eV (18%). At the Si and Ge of a channel, its barriers counted from H₂ in the gas were on average 0.33 eV too low (21%), and its energies to free an H atom 0.48 eV too high (18%). Some of the measured barriers count from H₂ dissolved in the oxide, which could move that first error by 0.1 eV (6%) either way. Those are all in Si, SiGe, SiC or SiO₂, and no other material's, passivant's or step's energy was checked. For HfO₂ on Si(001), the HSE06 barrier for holes from Si into amorphous HfO₂, as a mean over its interfaces, is 0.20 eV (8%) under the median of 6 laboratories' measurements, which span 0.6 eV. For HfO₂ on Si(001), the HSE06 barrier for electrons from the valence edge of Si into amorphous HfO₂, as a mean over its interfaces, is 0.07 eV (2%) under one laboratory's measurement. "], "members": [{"member": "H in a bond of the channel, with the charge −1", "note": "The step is Si–H + H in a bond of the channel → bare Si + H₂, in a cell of charge −1. In HSE06 and r²SCAN H239 starts on Si93 alone, and not midway in a bond.", "HSE06": 1.14, "HISS": 1.31, "r²SCAN": 1.14}, {"member": "a proton on an anion", "note": "The step is Si–H + H on an anion → bare Si + H₂, in a cell of charge +1. In HSE06 and r²SCAN the end reacted as it relaxed, so it was relaxed again with Si102–H238 and O107–H239 held apart, at about a learned potential's distance. It is no minimum, and energies that count from it depend on that distance. In HSE06 and r²SCAN the program warned that the band's barrier is doubtful. In HSE06 and r²SCAN no point of the path is higher than its end, which stands for the top. In HSE06 the path from the end has to climb at least 0.69 eV out of a well past the top, which is more than its barrier. So no rate is given that way. In HSE06 the path passes a well of at least 0.69 eV, so it is more than one step, and only one of its tops was climbed. In r²SCAN the path from the end has to climb at least 0.68 eV out of a well past the top, which is more than its barrier. So no rate is given that way. In r²SCAN the path passes a well of at least 0.68 eV, so it is more than one step, and only one of its tops was climbed.", "HSE06": 2.34, "HISS": 2.53, "r²SCAN": 2.21}], "agreement": {"margin": 0.05, "all methods": {"on_each_member's_sign": {"agree": 2, "disagree": 0}, "on_each_pair's_order": {"agree": 1, "disagree": 0}}, "HISS against HSE06": {"on_each_member's_sign": {"agree": 2, "disagree": 0}, "on_each_pair's_order": {"agree": 1, "disagree": 0}, "mean_difference": 0.18, "mean_absolute_difference_as_percent_of_the_mean_size": 10.3, "mean_absolute_difference_in_changes_between_members_as_percent_of_their_mean_size": 1.7}, "r²SCAN against HSE06": {"on_each_member's_sign": {"agree": 2, "disagree": 0}, "on_each_pair's_order": {"agree": 1, "disagree": 0}, "mean_difference": -0.065, "mean_absolute_difference_as_percent_of_the_mean_size": 3.7, "mean_absolute_difference_in_changes_between_members_as_percent_of_their_mean_size": 10.8}}}, {"quantity": "the reverse barrier, in eV", "methods_and_checks": ["Plane-wave PAW DFT, with waves that fade out about a cutoff of 510 eV and end at 561, the one k-point (¼, ¼, ¼) and 0.01 eV of Gaussian smearing. A learned potential proposed each route, and r²SCAN and HSE06 each relaxed its ends and its elastic band, unless a member's note says otherwise. The other hybrids are single points on HSE06's path, and the other functionals on r²SCAN's. Each member has its own lowest route, so the partner atoms can differ, as well as what the series changes. A route has a start and an end. Each is this route's own local minimum, with the reactants or the products side by side, and their lowest form can lie well under it. A site alone was relaxed once from the clean stack's structure, with no search for lower forms. Against 10 measured activation energies of H₂'s reaction with dangling bonds and of the H's loss, with zero-point terms, HSE06 was 0.35 eV off on average (16% of their size). That missed our marks, but beat predicting no change between like cases. The others' mean misses were: HISS 0.36 eV (17%), r²SCAN 0.39 eV (18%). At the Si and Ge of a channel, its barriers counted from H₂ in the gas were on average 0.33 eV too low (21%), and its energies to free an H atom 0.48 eV too high (18%). Some of the measured barriers count from H₂ dissolved in the oxide, which could move that first error by 0.1 eV (6%) either way. Those are all in Si, SiGe, SiC or SiO₂, and no other material's, passivant's or step's energy was checked. For HfO₂ on Si(001), the HSE06 barrier for holes from Si into amorphous HfO₂, as a mean over its interfaces, is 0.20 eV (8%) under the median of 6 laboratories' measurements, which span 0.6 eV. For HfO₂ on Si(001), the HSE06 barrier for electrons from the valence edge of Si into amorphous HfO₂, as a mean over its interfaces, is 0.07 eV (2%) under one laboratory's measurement. "], "members": [{"member": "H in a bond of the channel, with the charge −1", "note": "The step is Si–H + H in a bond of the channel → bare Si + H₂, in a cell of charge −1. In HSE06 and r²SCAN H239 starts on Si93 alone, and not midway in a bond.", "HSE06": 0.59, "HISS": 0.66, "r²SCAN": 0.59}, {"member": "a proton on an anion", "note": "The step is Si–H + H on an anion → bare Si + H₂, in a cell of charge +1. In HSE06 and r²SCAN the end reacted as it relaxed, so it was relaxed again with Si102–H238 and O107–H239 held apart, at about a learned potential's distance. It is no minimum, and energies that count from it depend on that distance. In HSE06 and r²SCAN the program warned that the band's barrier is doubtful. In HSE06 and r²SCAN no point of the path is higher than its end, which stands for the top. In HSE06 the path from the end has to climb at least 0.69 eV out of a well past the top, which is more than its barrier. So no rate is given that way. In HSE06 the path passes a well of at least 0.69 eV, so it is more than one step, and only one of its tops was climbed. In r²SCAN the path from the end has to climb at least 0.68 eV out of a well past the top, which is more than its barrier. So no rate is given that way. In r²SCAN the path passes a well of at least 0.68 eV, so it is more than one step, and only one of its tops was climbed.", "HSE06": 0.0, "HISS": 0.0, "r²SCAN": 0.0}], "agreement": {"margin": 0.05, "all methods": {"on_each_member's_sign": {"agree": 1, "disagree": 0, "too_close_to_tell": 1}, "on_each_pair's_order": {"agree": 1, "disagree": 0}}, "HISS against HSE06": {"on_each_member's_sign": {"agree": 1, "disagree": 0, "too_close_to_tell": 1}, "on_each_pair's_order": {"agree": 1, "disagree": 0}, "mean_difference": 0.035, "mean_absolute_difference_as_percent_of_the_mean_size": 11.9, "mean_absolute_difference_in_changes_between_members_as_percent_of_their_mean_size": 11.9}, "r²SCAN against HSE06": {"on_each_member's_sign": {"agree": 1, "disagree": 0, "too_close_to_tell": 1}, "on_each_pair's_order": {"agree": 1, "disagree": 0}, "mean_difference": 0.0, "mean_absolute_difference_as_percent_of_the_mean_size": 0.0, "mean_absolute_difference_in_changes_between_members_as_percent_of_their_mean_size": 0.0}}}, {"quantity": "the reaction energy, in eV", "methods_and_checks": ["Plane-wave PAW DFT, with waves that fade out about a cutoff of 510 eV and end at 561, the one k-point (¼, ¼, ¼) and 0.01 eV of Gaussian smearing. A learned potential proposed each route, and r²SCAN and HSE06 each relaxed its ends and its elastic band, unless a member's note says otherwise. The other hybrids are single points on HSE06's path, and the other functionals on r²SCAN's. Each member has its own lowest route, so the partner atoms can differ, as well as what the series changes. A route has a start and an end. Each is this route's own local minimum, with the reactants or the products side by side, and their lowest form can lie well under it. A site alone was relaxed once from the clean stack's structure, with no search for lower forms. Against 10 measured activation energies of H₂'s reaction with dangling bonds and of the H's loss, with zero-point terms, HSE06 was 0.35 eV off on average (16% of their size). That missed our marks, but beat predicting no change between like cases. The others' mean misses were: HISS 0.36 eV (17%), r²SCAN 0.39 eV (18%). At the Si and Ge of a channel, its barriers counted from H₂ in the gas were on average 0.33 eV too low (21%), and its energies to free an H atom 0.48 eV too high (18%). Some of the measured barriers count from H₂ dissolved in the oxide, which could move that first error by 0.1 eV (6%) either way. Those are all in Si, SiGe, SiC or SiO₂, and no other material's, passivant's or step's energy was checked. For HfO₂ on Si(001), the HSE06 barrier for holes from Si into amorphous HfO₂, as a mean over its interfaces, is 0.20 eV (8%) under the median of 6 laboratories' measurements, which span 0.6 eV. For HfO₂ on Si(001), the HSE06 barrier for electrons from the valence edge of Si into amorphous HfO₂, as a mean over its interfaces, is 0.07 eV (2%) under one laboratory's measurement. "], "members": [{"member": "H in a bond of the channel, with the charge −1", "note": "The step is Si–H + H in a bond of the channel → bare Si + H₂, in a cell of charge −1. In HSE06 and r²SCAN H239 starts on Si93 alone, and not midway in a bond.", "HSE06": 0.54, "HISS": 0.65, "r²SCAN": 0.56}, {"member": "a proton on an anion", "note": "The step is Si–H + H on an anion → bare Si + H₂, in a cell of charge +1. In HSE06 and r²SCAN the end reacted as it relaxed, so it was relaxed again with Si102–H238 and O107–H239 held apart, at about a learned potential's distance. It is no minimum, and energies that count from it depend on that distance. In HSE06 and r²SCAN the program warned that the band's barrier is doubtful. In HSE06 and r²SCAN no point of the path is higher than its end, which stands for the top. In HSE06 the path from the end has to climb at least 0.69 eV out of a well past the top, which is more than its barrier. So no rate is given that way. In HSE06 the path passes a well of at least 0.69 eV, so it is more than one step, and only one of its tops was climbed. In r²SCAN the path from the end has to climb at least 0.68 eV out of a well past the top, which is more than its barrier. So no rate is given that way. In r²SCAN the path passes a well of at least 0.68 eV, so it is more than one step, and only one of its tops was climbed.", "HSE06": 2.34, "HISS": 2.53, "r²SCAN": 2.21}], "agreement": {"margin": 0.05, "all methods": {"on_each_member's_sign": {"agree": 2, "disagree": 0}, "on_each_pair's_order": {"agree": 1, "disagree": 0}}, "HISS against HSE06": {"on_each_member's_sign": {"agree": 2, "disagree": 0}, "on_each_pair's_order": {"agree": 1, "disagree": 0}, "mean_difference": 0.15, "mean_absolute_difference_as_percent_of_the_mean_size": 10.4, "mean_absolute_difference_in_changes_between_members_as_percent_of_their_mean_size": 4.4}, "r²SCAN against HSE06": {"on_each_member's_sign": {"agree": 2, "disagree": 0}, "on_each_pair's_order": {"agree": 1, "disagree": 0}, "mean_difference": -0.055, "mean_absolute_difference_as_percent_of_the_mean_size": 5.2, "mean_absolute_difference_in_changes_between_members_as_percent_of_their_mean_size": 8.3}}}]}